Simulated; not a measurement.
{"formula": "MnSc2TeO8", "space_group": "Cmmm", "property": "dielectric response", "method": {"name": "r²SCAN+U (U = 1.7 eV on Mn) finite displacements for the vibrations and the Born charges, by forces and Berry phases, and HSE06 perturbation theory for the electronic permittivity, at 0 K, in its magnetic order and averaged over that order's domains", "program": "dft", "known_error": "In our tests of this method on magnetic insulators in which HSE06 gave a value, most of them with a U, the electronic permittivity was typically 5% from the measured one (12 crystals, whose mean errors reached 10%), and the static one typically 7% (15, many measured at room temperature, whose mean errors reached 21%)."}, "notes": ["Perturbation theory here doesn't take r²SCAN with spin, so the electronic permittivity is HSE06's, on the same structure.", "The indices and the reflectance, at normal incidence, hold well below the gap and above the vibrations, and the polarisability is by Clausius and Mossotti's relation. A single permittivity is a mean over directions, and the single index and the reflectance follow from the mean electronic permittivity. The principal indices are listed lowest first, and the birefringence is their spread.", "Tensors have x along a and y in the plane of a and b, and a Born tensor is that of the atom at its site's listed position, with a row for each direction of the field. An element's sites are numbered in the structure's order.", "The listed frequencies are harmonic, at Γ and transverse, with each degenerate set given once. Stability away from Γ wasn't calculated.", "The values leave out spin–orbit coupling.", "The remaining notes are on the crystal's structure and ground state.", "In our tests on oxides, the gap in r²SCAN with a U missed measured ones by 0.5 eV on average, and was about as often too wide as too narrow.", "r²SCAN+U can choose the wrong magnetic order, or give one to a crystal that really has none."], "caution": "Some of these results are doubtful; see the notes after them.", "values": {"static_permittivity": 16.9, "electronic_permittivity": 4.81, "ionic_permittivity": 12.1, "refractive_index": 2.19, "principal_refractive_indices": [1.958, 2.245, 2.355], "birefringence": 0.397, "reflectance_below_the_gap": 0.14, "electronic_polarisability_Å3_per_formula_unit": 18.0, "static_permittivity_tensor": [[17.4, 0, 0], [0, 13.7, 0], [0, 0, 19.7]], "electronic_permittivity_tensor": [[5.04, 0, 0], [0, 3.83, 0], [0, 0, 5.55]], "born_charges_e": [{"site": "Mn", "mean": 4.33, "tensor": [[5.57, 0, 0], [0, 2.39, 0], [0, 0, 5.02]]}, {"site": "Sc", "mean": 4.35, "tensor": [[4.67, 0, 0], [0, 4.2, 0], [0, 0, 4.16]]}, {"site": "Te", "mean": 5.76, "tensor": [[5.96, 0, 0], [0, 3.39, 0], [0, 0, 7.91]]}, {"site": "O1", "mean": -2.67, "tensor": [[-4.83, 0, 0], [0, -1.07, 0], [0, 0, -2.11]]}, {"site": "O2", "mean": -2.49, "tensor": [[-3.48, 0, 0], [0, -1.28, 0], [0, 0, -2.73]]}, {"site": "O3", "mean": -2.11, "tensor": [[-1.07, 0, 0], [0, -2.37, -0.12], [0, -0.45, -2.9]]}], "infrared_active_frequencies_cm-1": [198, 198, 243, 273, 286, 303, 327, 360, 392, 444, 464, 472, 509, 591, 594, 679, 697], "permittivity_that_each_adds": [0.01, 0.29, 2.47, 0.02, 0.26, 1.87, 0.0, 2.42, 1.87, 0.3, 0.13, 0.12, 1.63, 0.39, 0.01, 0.3, 0.02], "other_optical_frequencies_cm-1": [120, 166, 184, 281, 298, 326, 408, 428, 431, 452, 497, 536, 555, 659, 690, 782], "highest_polar_longitudinal_frequency_cm-1": 871}, "structure": {"cell": {"a": 6.496, "b": 6.805, "c": 6.109}, "sites": [["Mn", "2a", 0, 0, 0], ["Sc", "4l", 0, 0.5, 0.2407], ["Te", "2d", 0, 0, 0.5], ["O", "4g", 0.2872, 0, 0], ["O", "4h", 0.2918, 0, 0.5], ["O", "8n", 0, 0.1818, 0.2528]], "relaxed_in": "r²SCAN+U (U = 1.7 eV on Mn)", "starting_structure": "a calculated one from the Alexandria database"}, "ground_state": {"method": "r²SCAN+U", "program": "dft", "energy_above_hull_meV_per_atom": 66, "magnetic_order": "antiferromagnetic"}, "notes_on_the_results": {"notes": ["Of the 12.1 that the ions add to the mean permittivity, 2.47 comes from the vibration at 243 cm⁻¹ (kinetic energy 50% O and 48% Sc), 2.42 from that at 360 cm⁻¹ (50% Mn and 40% O) and 1.87 from that at 392 cm⁻¹ (42% O, 30% Te, 16% Mn and 11% Sc). The lowest vibration that adds 0.1 or more is at 198 cm⁻¹ (48% Sc, 27% Te, 13% Mn and 11% O), and adds 0.29. The polar vibrations' mean frequency, weighted by what each adds and taken over inverse squares, is 325 cm⁻¹.", "The lowest optical vibration's kinetic energy is 100% O, and the highest one's 100% O.", "Where the gap without exact exchange is narrow or closed, as it is here, HSE06's electronic permittivity can be far off.", "The structure's symmetry forbids piezoelectricity.", "For comparison, the crystal was relaxed again and calculated wholly in PBEsol, with a U of 3.9 eV on Mn. Its volume there is 0.1% smaller. Its gap on the k-mesh is then 0.64 eV. That gives a mean electronic permittivity of 6.01 and a static one of 18.2, with the lowest vibration at 111 cm⁻¹. That relaxation, and any run in PBEsol with phonons or Berry phases, count in this record's times, but not in its values."]}, "run_times": {"this_property": ["r²SCAN+U finite-difference Γ-point phonons with their ground state (24 atoms, 105 k-points, spin-polarised): 23 min on 16 vCPUs (Intel Xeon).", "r²SCAN+U single point with Berry-phase polarisation, 22 runs (24 atoms, 192 k-points, spin-polarised): 31 s to 3.3 min each on 16 vCPUs, summing to 27 min.", "HSE06 single point (24 atoms, 30 k-points, spin-polarised): 29 s on 16 vCPUs (AMD EPYC).", "HSE06 DFPT permittivity and Born charges with their ground state (24 atoms, 30 k-points, further k-points of its own for the field's response, spin-polarised): 7.0 min on 32 vCPUs (AMD EPYC).", "PBEsol+U single point (24 atoms, 36 k-points, spin-polarised): 19 s on 4 vCPUs (AMD EPYC).", "PBEsol+U single point, 2 runs (24 atoms, spin-polarised): 17 s (144 k-points) and 23 s (192 k-points) on 16 vCPUs (AMD EPYC).", "PBEsol+U relaxation (24 atoms, 72 k-points, spin-polarised, 6 steps): 20 s on 16 vCPUs (AMD EPYC).", "PBEsol+U single point with band energies, 3 runs (24 atoms, 144 k-points, spin-polarised): from 21 s (bands at 36 k-points) to 38 s (bands at 161 k-points) on 16 vCPUs (AMD EPYC), summing to 81 s.", "PBEsol+U DFPT Γ-point phonons, permittivity and Born charges with their ground state (24 atoms, 105 k-points, further k-points of its own for the field's response, spin-polarised): 8.0 min on 16 vCPUs (Intel Xeon).", "Together these used 20 vCPU-hours."]}}